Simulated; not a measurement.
{"formula": "Zn3Al2S6", "space_group": "R3", "property": "band gap under pressure", "method": {"name": "r²SCAN, from cells of slightly less and more volume with the shape and atoms relaxed, at 0 K", "program": "dft", "known_error": "In our tests of r²SCAN on nine mostly stiff crystals without moments, the gap's dE/d ln V was on average 1.0 eV from the measured one and its dE/dP 7 meV per GPa, though a soft crystal's error per GPa can be many times that."}, "notes": ["The remaining notes are on the crystal's structure and ground state.", "The gap in r²SCAN is typically 20 to 30% too narrow, by our tests."], "values": {"gap_slope_with_pressure_meV_per_GPa": 98.9, "gap_slope_with_log_volume_eV": -5.29, "least_direct_gap_slope_with_log_volume_eV": -5.32, "hydrostatic_bulk_modulus_GPa": 53.4}, "structure": {"cell": {"a": 6.558, "c": 18.353}, "sites": [["Zn", "9b", 0.005, 0.3172, 0], ["Al", "3a", 0, 0, 0.1653], ["Al", "3a", 0, 0, 0.5019], ["S", "3a", 0, 0, 0.2898], ["S", "3a", 0, 0, 0.6268], ["S", "3a", 0, 0, 0.9505], ["S", "9b", 0.0148, 0.3352, 0.1276]], "relaxed_in": "r²SCAN", "starting_structure": "a calculated one from the Materials Project"}, "ground_state": {"method": "r²SCAN", "program": "dft", "energy_above_hull_meV_per_atom": 25, "band_gap_eV": 3.16, "magnetic_order": "none"}, "notes_on_the_results": {"notes": ["With 2% less and more volume (steps of 0.02 in ln V), and the shape and atoms relaxed, the pressure changes by +1.11 and −1.02 GPa, which is a bulk modulus of 53.4 GPa. Each 1% of volume changes a by 0.37% and c by 0.25%.", "The r²SCAN gap changes by +106 meV when squeezed and by −105 meV when stretched, so dE/d ln V is −5.29 eV and dE/dP is 98.9 meV per GPa.", "The least direct gap changes by +107 meV when squeezed and by −106 meV when stretched, so its dE/d ln V is −5.32 eV and its dE/dP is 99.5 meV per GPa."]}, "run_times": {"this_property": ["r²SCAN relaxation in a fixed cell, 5 runs (11 atoms, 196 k-points): from 11 s (1 step) to 2.8 min (5 steps) on 4 vCPUs, summing to 5.0 min.", "r²SCAN single point with band energies, 3 runs (11 atoms, 50 k-points, bands at 39 k-points): 21 to 22 s each on 4 vCPUs (Intel Xeon), summing to 65 s.", "Together these used 24 vCPU-minutes."]}}